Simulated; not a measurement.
{"property": "core-level binding energies and their shifts (XPS)", "surface": "dried amorphous SiO₂, with strained, exposed Si and 1.4 free OH per nm²", "species": "C2H4 (ethylene), after a reaction on the surface. 1 of its C is bonded to 1 Si of the surface; 1 of its C is bonded to 1 O of the surface. It has gone into one of the slab's bonds. Within the slab 1 Si–O bond opened.", "series": ["Core levels of the products of the adsorption of C2H4 on amorphous SiO₂, changing how the surface is ended"], "slab": "The slab was cut from a glass that the learned potential PET-MAD-S 1.6 quenched from the melt, and that r²SCAN+rVV10 relaxed to zero stress. Its lower part is held, and the cut bonds there are capped with H or OH. That potential chose which silanols to condense, and annealed the top, and r²SCAN+rVV10 then chose among several forms. Here its cell has 58 O, 29 Si, 12 H and 2 C in all, on 1.45 nm², which makes 0.69 of the added species per nm². This is one patch of 1.5 nm² of one glass, whose sites differ from each other and from other patches'. It has strained small rings, and hollows about 5 Å deep. Its two silanols are a vicinal pair, with no hydrogen bond. One top Si is strongly flattened, and may be unusually reactive. The clean face is metastable, as a rearranged form of a slab of 95 atoms lies about 2.4 eV lower in r²SCAN+rVV10.", "definition": "A binding energy is the energy that takes one electron out of that atom's core shell, with the other electrons relaxed and the nuclei held, as in the main line of an X-ray photoelectron spectrum (XPS). It counts from the clean face's vacuum level, with the substrate's own lines held where they are on the clean face, as spectra are aligned in practice. A measured spectrum counts from the sample's Fermi level, and so lies several eV lower, so it's the distances between the lines here, the substrate's included, that compare with one. A shift is this line less the other, so that a positive one is a higher binding energy. Its initial-state part is the change in the depth of the shell's Kohn–Sham level without a hole, and its final-state part is the rest, which is negative where the hole is better screened. Satellites, multiplets and vibrations are left out.", "method": "Plane-wave PAW DFT in VASP 6.6.1, in r²SCAN, HSE06 and PBEsol, all on that one structure, with a cutoff of 450 eV, real-space projectors, Gaussian smearing of 0.05 eV, the Γ point, and the Coulomb kernel cut off across the vacuum. The PAW files are O, Si_GW, H and C. Each energy is the difference of two self-consistent total energies, with and without the hole (ΔSCF). The hole is spherical and has no spin, and the rest of the core is frozen. The runs have no spin. The electron leaves the slab. Our own classical correction turns the thin slab, with a hole in every cell, into a thick solid with one hole. It treats the hole as a charge in a layered dielectric (after Komsa and Pasquarello, Phys. Rev. Lett. 110, 095505, 2013), whose permittivity is the slab's own answer to a field in r²SCAN. With a hole the bands' fillings are held, with few or no empty bands, so VASP's warnings of too few bands and of their order are expected. The energy is minimised until a step gains under 3 meV, or for at most 16 steps (twice, if those still gain over 30), in PBEsol from the ground state's orbitals, and then in each other functional from the last one's. That aims at the state which grows out of the ground state, though where the hole pulls an empty level down, electrons can drift into it. Charges are Bader's, from critic2, and count the hole's own. They're only a rough guide to a shift, since a hole makes its atom's basin swell, and the border between two atoms of one element moves easily. So a species' gain of Bader electrons overstates what the hole draws from the slab, most of all where its atom is bonded to the surface. A bond here is a distance within about 0.4 Å of the sum of two covalent radii.", "scale": "The calculation gives only differences, so each functional is made to match one measured line of each element, which no shift depends on: C 1s at 290.84 eV in CH4 gas (as given by Wang and Chong, 2025); O 1s at 539.9 eV in H2O gas (as given by Ozaki et al., 2016); Si 2p3/2 at 107.1 eV in SiH4 gas (our estimate from the 107.3 eV that Ozaki et al., 2016 give for Si 2p, which we take for the doublet's centre).", "known_errors": "Our lab check was on OH, water and small molecules on oxides, half of them on TiO₂. r²SCAN missed 14 measured shifts between two lines of one element in one sample by 0.30 eV on average, or 11% of their mean size (HSE06 by 0.31 eV and PBEsol by 0.29 eV), and by 1.1 at most, and had the right sign in 14 of the 14 of 0.2 eV or more. It missed 4 distances between lines of unlike elements by 0.34 eV on average, or 0.16% (HSE06 by 0.26 eV and PBEsol by 0.53 eV), and by 0.5 at most. That met our own marks. It had no case like this one, with such a species on this sort of substrate, so these values' errors may be larger. On the molecules by which we chose the PAW files, r²SCAN's shifts differed on average from those of all-electron PySCF, whose whole core relaxes, by 0.05 eV for C (1%; 10 molecules; 0.03 eV in the final-state part alone), 0.03 eV for O (2%; 8 molecules; 0.05 eV in the final-state part alone) and 0.18 eV for Si (7%; 6 molecules; 0.11 eV in the final-state part alone). In tests on a few insulators and semiconductors, a line moved by 0.03 eV on average and 0.16 at most with the holes twice as far apart, at the same coverage (21 holes, in PBEsol); by 0.03 eV on average and 0.10 at most with a thicker slab (9 holes, in PBEsol); by 0.01 eV on average and 0.08 at most with a finer k-mesh (15 holes, in PBEsol); by 0.03 eV on average and 0.13 at most with a cutoff of 600 eV and exact projectors (9 holes, in r²SCAN). Between our thin slabs of one compound, the distance of the substrate's own lines from each other varies by up to about 0.4 eV (0.7 in SrTiO₃). No shift of a surface species from a free molecule was checked against measurements, and such a one also has the error of the face's vacuum level. The lines are for this coverage, and include the field of the species in the other cells. In three PBEsol tests outside metals, a quarter of the coverage moved a line by 0.14 to 0.37 eV, or 14 to 27% of the species' change to the vacuum level. A line also depends on its structure: bonds 0.02 Å shorter moved one molecule's Hf 4f by 0.22 eV.", "substrate": {"about": "Its own lines are of a hole on one atom near the clean slab's middle, which is only 5 Å under its outermost atoms, moved by their initial-state shifts to the mean of that element's atoms there.", "binding_energy_eV": {"Si 2p3/2": {"r²SCAN": 108.81, "HSE06": 108.85, "PBEsol": 108.57}, "O 1s": {"r²SCAN": 538.17, "HSE06": 538.16, "PBEsol": 538.18}}, "standard_deviation_of_those_atoms'_levels_in_r²SCAN_eV": {"Si": 0.18, "O": 0.16}, "electronic_permittivity_in_the_slab's_middle_in_r²SCAN": 2.3, "change_of_the_vacuum_level_from_the_clean_face's_in_r²SCAN_eV": -0.39}, "lines": [{"line": "C 1s", "atom": "C1", "which_is": "C in C2H4, bonded to 2 H and C, and to O of the surface", "atoms_like_it_with_itself": 1, "bond_lengths_ang": {"H": [1.09, 1.09], "C": [1.52], "surface O": [1.44]}, "height_over_the_clean_face's_outermost_heavy_atom_ang": -0.6, "binding_energy_eV": {"r²SCAN": 292.4, "HSE06": 292.46, "PBEsol": 292.35}, "shifts": [{"from": "free C2H4's C bonded to 2 H and C", "eV": {"r²SCAN": 1.56, "HSE06": 1.61, "PBEsol": 1.42}, "initial-state_part_in_r²SCAN_eV": 2.47, "final-state_part_in_r²SCAN_eV": -0.91}], "in_r²SCAN": {"bader_charge_without_and_with_the_hole_e": [0.47, -0.57], "species'_gain_of_bader_electrons_with_the_hole": 0.63, "correction_for_the_hole's_images_already_included_eV": 2.22}}, {"line": "C 1s", "atom": "C2", "which_is": "C in C2H4, bonded to 2 H and C, and to Si of the surface", "atoms_like_it_with_itself": 1, "bond_lengths_ang": {"H": [1.09, 1.09], "C": [1.52], "surface Si": [1.85]}, "height_over_the_clean_face's_outermost_heavy_atom_ang": 0.0, "binding_energy_eV": {"r²SCAN": 290.39, "HSE06": 290.46, "PBEsol": 290.47}, "shifts": [{"from": "free C2H4's C bonded to 2 H and C", "eV": {"r²SCAN": -0.44, "HSE06": -0.39, "PBEsol": -0.46}, "initial-state_part_in_r²SCAN_eV": 0.6, "final-state_part_in_r²SCAN_eV": -1.04}], "in_r²SCAN": {"bader_charge_without_and_with_the_hole_e": [-0.69, -1.38], "species'_gain_of_bader_electrons_with_the_hole": 0.3, "correction_for_the_hole's_images_already_included_eV": 2.28}}, {"line": "O 1s", "atom": "O3", "which_is": "surface O bonded to Si, and to C of the species", "atoms_like_it_with_itself": 1, "bond_lengths_ang": {"Si": [1.63], "species C": [1.44]}, "height_over_the_clean_face's_outermost_heavy_atom_ang": -1.8, "binding_energy_eV": {"r²SCAN": 537.98, "HSE06": 537.98, "PBEsol": 538.04}, "shifts": [{"from": "the substrate's own line", "eV": {"r²SCAN": -0.18, "HSE06": -0.18, "PBEsol": -0.13}, "initial-state_part_in_r²SCAN_eV": -0.05, "final-state_part_in_r²SCAN_eV": -0.13}], "in_r²SCAN": {"bader_charge_without_and_with_the_hole_e": [-1.39, -0.78], "correction_for_the_hole's_images_already_included_eV": 2.14}}, {"line": "Si 2p3/2", "atom": "Si4", "which_is": "surface Si bonded to 3 O, and to C of the species", "atoms_like_it_with_itself": 1, "bond_lengths_ang": {"O": [1.64, 1.65, 1.67], "species C": [1.85]}, "height_over_the_clean_face's_outermost_heavy_atom_ang": -1.2, "binding_energy_eV": {"r²SCAN": 108.42, "HSE06": 108.48, "PBEsol": 108.24}, "shifts": [{"from": "the substrate's own line", "eV": {"r²SCAN": -0.39, "HSE06": -0.37, "PBEsol": -0.33}, "initial-state_part_in_r²SCAN_eV": -0.29, "final-state_part_in_r²SCAN_eV": -0.1}], "in_r²SCAN": {"bader_charge_without_and_with_the_hole_e": [3.1, 2.92], "correction_for_the_hole's_images_already_included_eV": 2.18}}], "agreement_of_the_functionals": {"shifts_whose_sign_they_agree_on": 4, "shifts_whose_sign_they_disagree_on": 0, "their_mean_span": "0.09 eV, or 15% of the shifts' mean size"}, "clean_face's_top_atoms'_binding_energies_in_r²SCAN_eV": ["O bonded to H and Si, 0.3 Å deep: 538.64", "Si bonded to 4 O, 1.1 Å deep: 109.34", "O bonded to 2 Si, 1.6 Å deep: 537.91"], "structure": {"about": "In Å, with z along the outward normal. The atoms with lines are numbered, and the rest of the species and the slab's nearest atoms follow.", "cell_ang": [[12.048, 0.0, 0.0], [-0.184, 12.041, 0.0], [0.0, 0.0, 21.0]], "atoms": ["C1 0.00 0.00 0.00", "C2 -1.16 0.71 0.68", "O3 -0.49 -0.68 -1.17", "Si4 -2.23 1.57 -0.57", "H 0.46 -0.74 0.67", "H 0.76 0.73 -0.29", "H -0.78 1.44 1.40", "H -1.78 0.00 1.23", "Si 0.45 -0.87 -2.49", "O -2.83 3.02 -0.11", "O -1.24 2.04 -1.80", "O -3.61 0.63 -0.72", "O 1.21 0.53 -2.80", "O -0.50 -1.28 -3.73", "O 1.57 -2.02 -2.23", "O 0.87 -3.34 -0.07", "Si -4.19 3.73 -0.63", "O -3.43 1.82 -3.32", "Si -5.22 0.94 -0.97", "Si 2.19 -2.81 -0.95", "Si -1.00 2.86 -3.18", "O 3.34 -1.76 -0.37", "O -3.05 -0.78 -3.15", "O -5.35 2.52 -0.45", "Si -2.03 -1.73 -4.00", "O 3.69 0.36 -1.97", "Si 2.73 1.03 -3.08"]}, "run_times": ["the ground state of a slab in VASP, in PBEsol and then r²SCAN and then HSE06, with its answer to a field (101 atoms): 2,314 s on 16 vCPUs (AMD EPYC).", "a core hole of a slab in VASP, in PBEsol and then r²SCAN and then HSE06, 4 runs (101 atoms): 357 to 753 s each on 16 vCPUs (AMD EPYC, Intel Xeon)."]}